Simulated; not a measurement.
{"formula": "Cu2ZnSnSe4", "space_group": "I-4", "property": "point defect", "of": {"defect": "Li on Zn's site"}, "method": {"name": "HSE06 supercell at one k-point, with the atoms relaxed from where r²SCAN left them after a search in PBEsol, and corrected for its size, with r²SCAN's changes of energy in a larger supercell of 96 atoms", "program": "VASP 6.6.1, with our DFT code for the band gap and the permittivities, and pydefect 0.10.1 for the correction", "known_error": "Only two deep acceptors' levels were checked, which were 0.06 and 0.13 eV deeper than measured; those tests had no larger supercell, no relaxation in the hybrid and no host whose gap r²SCAN closes."}, "notes": ["Only the nearest neighbours are listed, so longer bonds may be left out.", "A shallow level's depth isn't the hybrid's own, since the model takes its mass and permittivity from the study in r²SCAN.", "The values leave out spin–orbit coupling.", "The remaining notes are on the crystal's structure and ground state.", "r²SCAN puts Cu's and Ag's filled d levels too high, so such a compound's gap is typically 0.6 to 1.1 eV too narrow, and can close."], "caution": "Some of these results are doubtful; see the notes after them.", "structure": {"cell": {"a": 5.699, "c": 11.383}, "sites": [["Cu", "2a", 0, 0, 0], ["Cu", "2c", 0, 0.5, 0.25], ["Zn", "2b", 0, 0, 0.5], ["Sn", "2d", 0, 0.5, 0.75], ["Se", "8g", 0.2332, 0.2591, 0.1201]], "relaxed_in": "r²SCAN", "starting_structure": "a calculated one from the Materials Project"}, "values": {"host_band_gap_eV": 0.99, "stable_charges": [0, -1], "transition_levels": [{"charges": "0/-1", "above_valence_band_eV": 0.03, "below_conduction_band_eV": 0.96, "kind": "shallow acceptor"}]}, "ground_state": {"method": "r²SCAN", "program": "our DFT code", "energy_above_hull_meV_per_atom": 6, "magnetic_order": "none"}, "notes_on_the_results": {"notes": ["Charges from +1 to −1 were calculated, in a supercell of 48 atoms whose images lie 10.7 Å apart. There, at one mean-value k-point, away from Γ, VASP relaxed seven defect structures with PBEsol, and then, with r²SCAN, the best at each charge that the defect held. A relaxation stops, often at its first step in the second functional, once it is predicted to gain under 4 meV more in the first or 8 meV in the second, and that gain is counted. One that runs out of steps may have up to 50 meV left. The size correction (after Kumagai and Oba) uses a static permittivity of 13.8 to 13.9 by axis, from our DFT code's perturbation theory with r²SCAN. That functional gives this crystal a direct gap of only 0.07 eV, so the permittivity is a rough one, from a coarse k-mesh that avoids the points of high symmetry.", "VASP then relaxed the perfect cell and two of the defect's structures in HSE06, on the same lattice. The perfect cell's atoms moved by up to 0.03 Å, which gained 0.13 eV, and the defect's structures were given the same moves beforehand. The valence-band top is the perfect cell's highest level, moved by r²SCAN's step from its k-point to the true top. The gap of 0.99 eV is HSE06's by our DFT code on r²SCAN's structure, plus the 0.21 eV by which relaxing widened it at the cell's k-point.", "With r²SCAN, VASP also relaxed the states that are stable or nearly so in a larger supercell, of 96 atoms whose images lie 13.4 Å apart, and corrected them likewise. That changed their energies by −0.01 eV at −1. HSE06 wasn't run in that cell, and its energies at those charges are given the same changes.", "As the Fermi level rises through the gap, the defect's charge goes from 0 to −1. (0/−1) is shallow: no deeper state of its hole was found, and a hydrogen-like model with a calculated band mass of 0.38 free-electron masses binds it by roughly 0.027 eV. No positive state was found to be stable in the gap.", "Counting from the valence-band top, the study from r²SCAN's energies, in HSE06's gap of 0.78 eV on r²SCAN's structure, has (0/−1) shallow, about 0.027 eV from the valence-band top by a hydrogen-like model.", "At a charge of −1, it has 4 Se at 2.47 Å, where Zn had 4 Se at 2.46 Å.", "In HSE06 some of the charge is in a band at a charge of 0, so that state is left out.", "The defect's own relaxation in HSE06 gained 0.01 eV at −1.", "These further numbers aren't settled. A state at a charge of 0 isn't counted, since some of the charge is in a band. If it is counted, then by HSE06's own states, at 0 and −1, (0/−1) lies 0.16 eV above the valence-band top. The energy of so spread a hole depends on the cell. At its one k-point, the perfect crystal's highest filled level lies 0.14 eV below the valence-band top, and the hole gains up to 0.12 eV by exchange with itself."]}, "run_times": {"this_property": ["Our DFT code, r²SCAN single point (8 atoms, 4×4×4 k-mesh): 9 s on 4 vCPUs (AMD EPYC).", "Our DFT code, HSE06 single point with band energies, 2 runs (8 atoms, 75 k-points): 54 s (bands at 1 k-point) and 71 s (bands at 3 k-points) on 16 vCPUs (AMD EPYC).", "Our DFT code, HSE06 single point (8 atoms, 75 k-points): 39 s on 16 vCPUs (AMD EPYC).", "Our DFT code, r²SCAN single point with band energies (8 atoms, 5×5×5 k-mesh, bands at 4 k-points): 10 s on 4 vCPUs (AMD EPYC).", "Our DFT code, r²SCAN DFPT permittivity and Born charges with their ground state (8 atoms, 4×4×4 k-mesh): 3.3 min on 16 vCPUs (AMD EPYC).", "Our DFT code, r²SCAN DFPT Γ-point phonons with their ground state (8 atoms, 4×4×4 k-mesh): 13 min on 16 vCPUs (AMD EPYC).", "pydefect, finite-size charge corrections, 8 runs: 2 to 4 s each on 4 vCPUs, summing to 20 s.", "Its runs, timed or not, include those on the perfect crystal, and the semilocal search for the defect's structures."]}}